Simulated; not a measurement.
{"formula": "Ti2Ag", "space_group": "I4/mmm", "property": "relaxed structure and formation energy", "method": {"name": "r²SCAN", "program": "dft", "known_error": "On alloys and other crystals with few anions or none in our tests, it missed measured formation enthalpies by 0.05 eV per atom and volumes by 1.5% on average."}, "notes": ["A learned potential took the relaxation's first steps, and DFT finished it. No distortion of lower symmetry was looked for, except any that an order of spins or orbitals brings, so the crystal may be unstable against one.", "The hull is built from a list of measured and predicted phases of these elements, in the same method. Most of those were relaxed by a learned potential and then loosely by DFT, which in a few left the potential's cell as it was.", "In our tests the cohesive energies of 22 transition metals missed by 0.4 eV per atom on average, and a compound carries its elements' errors in proportion.", "The states at the Fermi level are averaged over about 0.1 eV.", "The formation energy is relative to ω-Ti (lower in r²SCAN than its usual form) and fcc Ag.", "Our list of phases has no other structure of this formula, so none was compared."], "structure": {"cell": {"a": 2.936, "c": 11.888}, "sites": [["Ti", "4e", 0, 0, 0.3284], ["Ag", "2a", 0, 0, 0]], "relaxed_in": "r²SCAN", "before_relaxation": {"source": "a calculated one from the Materials Project", "space_group": "I4/mmm", "cell": {"a": 2.945, "c": 11.824}, "sites": [["Ti", "4e", 0, 0, 0.3285], ["Ag", "2a", 0, 0, 0]]}}, "values": {"formation_energy_eV_per_atom": -0.043, "energy_above_hull_meV_per_atom": 0, "cohesive_energy_eV_per_atom": 4.12, "band_gap_eV": 0.0, "states_at_fermi_level_per_eV_per_atom": 0.54, "unenhanced_sommerfeld_coefficient_mJ_per_K2_per_mol_of_atoms": 1.27, "density_g_per_cm3": 6.6, "volume_Å3_per_atom": 17.08, "magnetic_order": "none", "dimensions_of_bonding": 3, "is_polar": false, "nearest_neighbours_Å": {"Ti–Ti": 2.79, "Ti–Ag": 2.91}, "neighbours": {"Ti": "8 Ti (4 at 2.79 and 4 at 2.94 Å) and 4 Ag at 2.91 Å [cuboctahedron]", "Ag": "8 Ti at 2.91 Å and 4 Ag at 2.94 Å [cuboctahedron]"}, "lowest_mixture_of_other_formulas": [{"formula": "Ti4Ag3", "space_group": "I4/mmm", "share_of_atoms": 0.778, "formation_energy_eV_per_atom": -0.049, "structure_is_by_analogy": true}, {"formula": "Ti", "share_of_atoms": 0.222}], "energy_above_that_mixture_meV_per_atom": -6}, "measured": ["Measured: formation enthalpy -6.901 kJ/mol (powder, direct synthesis calorimetry)."], "notes_on_the_results": {"notes": ["The relaxed crystal is itself among the listed phases, one from the Materials Project, and the Materials Project or the COD lists a sample in its space group.", "No lower state came from starting with parallel spins."]}, "run_times": {"relaxation_and_ground_state": ["r²SCAN single point, 4 runs (3 atoms): from 2 s (576 k-points, light settings) to 14 s (576 k-points, spin-polarised, light settings) on 4 vCPUs, summing to 27 s.", "r²SCAN relaxation (3 atoms, 800 k-points, 6 steps): 12 s on 4 vCPUs (AMD EPYC).", "r²SCAN relaxation (3 atoms, 4,096 k-points, 6 steps): 32 s on 16 vCPUs (Intel Xeon).", "r²SCAN single point with band energies (3 atoms, 1,125 k-points, bands at 351 k-points): 8 s on 4 vCPUs (AMD EPYC).", "Together these used 12 vCPU-minutes."]}}